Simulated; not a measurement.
{"formula": "KNaNbOF5", "space_group": "Pna2_1", "property": "lattice thermal conductivity", "of": {"temperature_K": 600}, "method": {"name": "the phonons' Boltzmann equation with three-phonon, four-phonon and isotope scattering, and wave-like tunnelling between branches, on forces from r²SCAN", "program": "The DFT code, phono3py 4.13 and FourPhonon 1.3, with our own scripts for the force constants", "known_error": "In our tests near 300 K, some in PBEsol, crystals that were too anharmonic for this method or had imaginary modes came out at 0.3 to 4 times the measured value."}, "notes": ["An element's sites are numbered in the order in which the structure lists them.", "Wavevectors q are in the reciprocal axes of the conventional cell.", "The remaining notes are on the crystal's structure and ground state.", "In a wide-gap oxide of Ti, V, Nb, Ta, Mo or W, the gap in r²SCAN is typically 0 to 15% below the measured edge of absorption, by our tests."], "caution": "Some of these results are doubtful; see the notes after them.", "structure": {"cell": {"a": 11.837, "b": 5.884, "c": 8.143}, "sites": [["K", "4a", 0.0402, 0.0331, 0], ["Na", "4a", 0.1374, 0.5508, 0.246], ["Nb", "4a", 0.1519, 0.5412, 0.7394], ["O", "4a", 0.2209, 0.902, 0.199], ["F", "4a", 0.003, 0.2842, 0.2762], ["F", "4a", 0.0467, 0.285, 0.705], ["F", "4a", 0.126, 0.647, 0.5152], ["F", "4a", 0.1396, 0.4641, 0.9727], ["F", "4a", 0.2116, 0.837, 0.8019]], "relaxed_in": "r²SCAN", "starting_structure": "a measured one from the Crystallography Open Database"}, "values": {"conductivity_W_per_m_K": null}, "ground_state": {"method": "r²SCAN", "program": "dft", "energy_above_hull_meV_per_atom": 4, "magnetic_order": "none"}, "notes_on_the_results": {"notes": ["The conductivity isn't settled, since at 600 K the calculated widths of its phonons are on average 18.6% of their frequencies, counting none as over 100%, and we trust this perturbation theory only up to 8%. Without four-phonon scattering, whose calculated rates are unsure once they are so high, the mean width would be 9.6%. The fitted force constants give no imaginary phonon.", "The solution itself came to 0.70 W/(m K), as a mean over directions. That and the figures below may be far off, and count as no values. In our tests, crystals that were too anharmonic mostly came out at 0.4 to 0.9 times their measured conductivities, but CuI at 4 times. The force constants were fitted to the forces in 70 randomly displaced supercells, with Born charges found by perturbation theory with r²SCAN.", "By direction, the solution came to 0.72 W/(m K) along a, 0.67 along b and 0.70 along c.", "The heat capacity is 2.50 MJ/(m³ K). In displacements as large as classical thermal motion's, the cubic forces are 28% of the harmonic ones. The strongest bonds set that figure, which says little of a loosely held atom. Over all the modes, most of which carry little heat, the phonons' widths are on average 18.6% of their frequencies, and would be 9.6% without four-phonon scattering. Four-phonon collisions make 29% of the scattering of those that carry the heat.", "Half of the heat is carried by phonons below 36 cm⁻¹, and nine tenths below 146, in a spectrum that reaches 956 and whose widest gap runs from 624 to 915. Half is carried by free paths of over 3.5 nm, in modes that hold 0.54% of the heat capacity. Half is carried by phonons that are faster than 2.0 km/s, and half by those that live longer than 1.6 ps. These medians follow whichever modes still carry the heat, so more scattering can raise them.", "By frequency, in steps of 50 cm⁻¹ from zero, the shares of the heat are 75, 13, 2, 1, 1, 1, 0 and 1%, with 5% above 400. By branch, counted from the lowest at each wavevector, the first 6 carry 29, 24, 14, 10, 4 and 2%, and the other 102 together 18%.", "These are the 8 modes with the largest shares of the heat on this mesh of 105 wavevectors, each with its number of equivalent wavevectors, its frequency, speed and lifetime, and their joint share: branch 3 at q = (0, 1/7, 0), ×2, 31 cm⁻¹, 3.6 km/s, 3.2 ps, 4.7%; branch 1 at q = (0, 0, 1/5), ×2, 15 cm⁻¹, 1.7 km/s, 11 ps, 3.8%; branch 4 at q = (1/3, 0, 0), ×2, 35 cm⁻¹, 3.3 km/s, 2.2 ps, 3.6%; branch 1 at q = (0, 1/7, 1/5), ×4, 25 cm⁻¹, 2.2 km/s, 3.5 ps, 3.5%; branch 2 at q = (0, 1/7, 1/5), ×4, 27 cm⁻¹, 2.2 km/s, 3.2 ps, 3.1%; branch 2 at q = (0, 1/7, 0), ×2, 21 cm⁻¹, 2.5 km/s, 4.2 ps, 3.0%; branch 1 at q = (1/3, 0, 0), ×2, 16 cm⁻¹, 1.8 km/s, 6.6 ps, 3.0%; branch 1 at q = (1/3, 1/7, 1/5), ×8, 27 cm⁻¹, 2.0 km/s, 1.9 ps, 3.0%. The modes nearest Γ also stand for the longer waves that the mesh misses, so their shares, and those of the lowest frequencies, depend on the mesh. The four-phonon rates are sampled at random, so the lifetime and share of a mode that is scattered mostly that way can be far off.", "It would be 21% higher without four-phonon scattering, the same with one isotope of each element, and the same by relaxation times. Tunnelling between modes gives 71% of it, or 0.49 W/(m K), which is left out of the shares of the heat above. Our own correction for the longest sound waves, which phono3py's mesh samples poorly, gives 6% of the conductivity. In grains of 100 nm, whose walls scatter every phonon, it is 0.68 W/(m K), or 97% as much. That includes 0.49 W/(m K) of tunnelling, which was calculated again with the walls' scattering added to the modes' widths. Of the heat in those grains, tunnelling aside, half is carried below 37 cm⁻¹ and nine tenths below 173, and the lowest three branches carry 65%. With tunnelling, the conductivity within such a grain is 0.71 W/(m K) along a, 0.66 along b and 0.68 along c. Tunnelling isn't calculated again for the mean values without four-phonon scattering and with one isotope of each element, but is held at 0.49 W/(m K).", "By the fitted force constants, the lowest optical mode at Γ is 46 cm⁻¹, moving the atoms mostly along c, with 40% of its kinetic energy on F (11% on F1), 34% on Nb and 17% on K; and the lowest mode of the waves that double the cell, at q = (1/2, 0, 0), is 25 cm⁻¹, moving the atoms mostly along c, with 36% of its kinetic energy on F, 36% on Nb and 14% on K. Under 40 cm⁻¹ the fit can be off by tens of cm⁻¹, and can hide a weak instability. A mode can be low because its atoms are heavy, so these shares needn't show which atom is held most loosely.", "At 600 K its phonons are strongly damped. Heat then also shifts their frequencies, which is left out, and can change the value by a third or more.", "A separate calculation of its harmonic spectrum, by frozen waves, found no imaginary mode at its own wavevectors."]}, "run_times": {"this_property": ["Drawing of randomly displaced supercells: 4 s on 4 vCPUs (AMD EPYC).", "r²SCAN single point, 74 runs: from 6 s (108 atoms, 2 k-points) to 79 s (180 atoms, 3 k-points) on 16 vCPUs, summing to 26 min.", "r²SCAN DFPT permittivity and Born charges with their ground state (36 atoms, 16 k-points, further k-points of its own for the field's response): 16 s on 16 vCPUs (AMD EPYC).", "phono3py and FourPhonon, phonon Boltzmann transport with three-phonon scattering and randomly sampled four-phonon processes, after a fit of force constants to given forces (36 atoms, 105 three-phonon q-points): 14 min on 16 vCPUs (AMD EPYC).", "Together these used 11 vCPU-hours."]}}